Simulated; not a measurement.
{"formula": "Zr4FePt", "space_group": "I422", "property": "magnetocrystalline anisotropy and orbital moments", "method": {"name": "r²SCAN with spin–orbit coupling, in the projected form, by second variation, summed by tetrahedra", "program": "dft", "known_error": "On 20 ferromagnetic metals in our tests, given their measured structures and orders, it had the measured easy direction for 16 and the anisotropy constant within a factor of two for 10, but another order can reverse its sign. r²SCAN has no unique form for spins that can tilt. On 60 random magnets with small cells, in the DFT code but with smearing, older PAW data and coarser k-meshes, the spin–orbit part in its multicollinear form, which we trust less, differed from the projected form's by a median of 21%, and had the other sign for 6. In the projected form, second variation came within 10% of self-consistent runs for 56 of the 58 of those that had both."}, "notes": ["With so heavy an element, second variation can be a third off a self-consistent result.", "The anisotropy is for 0 K, and includes the dipolar energy. We haven't tested the orbital moments against measurements.", "The remaining notes are on the crystal's structure and ground state.", "r²SCAN puts the magnetic metals Cr, Fe and Co too low in energy beside many of their compounds, so one that has been made can seem unstable, most of all where that element is among its competing phases.", "r²SCAN can give a metal moments that are too large, or that the real one lacks, and can choose the wrong order."], "caution": "Some of these results are doubtful; see the notes after them.", "structure": {"cell": {"a": 6.697, "c": 5.312}, "sites": [["Zr", "8j", 0.1611, 0.6611, 0.25], ["Fe", "2a", 0, 0, 0], ["Pt", "2b", 0, 0, 0.5]], "relaxed_in": "r²SCAN", "starting_structure": "a calculated one, made by putting other elements into a structure from the Materials Project or the Crystallography Open Database and relaxing it with the learned potential PET-OMat"}, "values": {"anisotropy_constant_MJ_per_m3": 0.43, "anisotropy_energy_meV_per_magnetic_atom": 0.32, "easy_axis": "c", "direction_is_clear_of_the_k_point_error": false, "spin_magnetisation_T": 0.21, "orbital_moments_μB": {"spins along c": {"Zr": -0.007, "Fe": 0.04, "Pt": 0.019}, "spins along a": {"Zr": -0.006, "Fe": 0.072, "Pt": 0.023}}}, "ground_state": {"method": "r²SCAN", "program": "dft", "energy_above_hull_meV_per_atom": 60, "magnetic_order": "ferromagnetic"}, "notes_on_the_results": {"notes": ["Spin–orbit coupling is added to the collinear state by second variation. In r²SCAN the spin moments within atomic spheres are Zr −0.06, Fe 2.56, Pt 0.07 μB.", "The easy axis comes out as c. Spins at right angles to it, along a, cost 0.322 meV per magnetic atom more, so K = 0.43 MJ/m³, to within about 0.39 from the k-points and how they are summed. K is too near its error, so which direction is easier isn't settled.", "In meV per magnetic atom, the energy along a less that along c is made of −0.260 from spin–orbit coupling in second variation with smearing, +0.577 from removing the smearing and +0.006 from the dipolar fields between the atoms (without a sample's shape). Half the change in each element's spin–orbit energy is Zr −0.103, Fe −0.421, Pt +0.042. That splits what two elements cause together equally between them, and would add up to the first part if second order were exact. Here the shares add up to −0.482, which is far from it, so they are at best a rough guide to which element causes the anisotropy.", "Orbital moments are means over a site's atoms, projected on orthogonalised (Löwdin) atomic orbitals, in second variation, and positive where parallel to the atom's spin.", "The anisotropy field 2|K|/M would be 5.1 T and the hardness 3.46, but no field, magnetic hardness or energy product is given as a value, since K's sign isn't settled.", "The dipolar part is summed over the spin density of the run without spin–orbit coupling. It leaves out each atom's field on itself, taking an atom to be all the points that lie nearest to it. With touching spheres as the atoms, it would be +0.009 meV per magnetic atom, in place of +0.006.", "In its projected form, r²SCAN sees the spin density only along the direction that is being tested, so a tilt of the spins away from that direction has no exchange field.", "By the DFT code's own check, second variation's spin–orbit part may be off even in sign, through terms of higher order in the coupling or too coarse a k-mesh.", "The finest k-mesh has 9,261 points. The directions' energies are summed on it by tetrahedra, which have no smearing but converge more slowly with the k-mesh. The density, the spin and orbital moments and the elements' shares have a Gaussian smearing of 0.1 eV. The PAW data and the cutoff, of 627 eV, are the defaults of the DFT code."]}, "run_times": {"this_property": ["r²SCAN single point (6 atoms, 7×7×7 k-mesh, spin-polarised): 62 s on 4 vCPUs (Intel Xeon).", "NumPy and SciPy, dipolar sum over the spin density: 8 s on 4 vCPUs (Intel Xeon).", "r²SCAN single point with force-theorem magnetic anisotropy, continued from the converged state, 2 runs (6 atoms, 7×7×7 k-mesh, spin-polarised): 6.9 min (14×14×14 k-mesh for the non-self-consistent bands) and 14 min (21×21×21 k-mesh for the non-self-consistent bands) on 4 vCPUs (Intel Xeon).", "Together these used 88 vCPU-minutes."]}}